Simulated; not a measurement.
{"formula": "Cr2N", "space_group": "I4_1/amd", "property": "magnetic ordering temperature, exchange couplings and magnons", "method": {"name": "r²SCAN linear response, with a classical Monte Carlo", "program": "The DFT code and UppASD 6.0.2"}, "notes": ["The spins are turned slightly, with all the electrons free to relax, and the energy is mapped on E = −Σ J e·e over pairs of unit vectors, so a positive J favours parallel spins.", "The model leaves out anisotropy, which can hold a collinear order against a small gain.", "The Curie–Weiss temperature is much rougher than an ordering temperature, and can have the wrong sign where couplings compete.", "A coupling's neighbours are the number of such pairs that an atom of its first site has, on average.", "The remaining notes are on the crystal's structure and ground state.", "A non-collinear magnetic order, of which none was calculated, may be lower.", "r²SCAN can give a metal moments that are too large, or that the real one lacks, and can choose the wrong order.", "r²SCAN puts the magnetic metals Cr, Fe and Co too low in energy beside many of their compounds, so this crystal's energy above the hull may be too high."], "caution": "Some of these results are doubtful; see the notes after them.", "structure": {"origin_choice": 2, "cell": {"a": 4.036, "c": 8.354}, "sites": [["Cr", "8e", 0, 0.25, 0.1113], ["N", "4a", 0, 0.75, 0.125]], "relaxed_in": "r²SCAN", "starting_structure": "a calculated one from the Alexandria database"}, "values": {"neel_temperature_K": null, "mean_field_temperature_K": null, "curie_weiss_temperature_K": -1190, "model_keeps_the_order": false, "magnon_bandwidth_meV": null, "mean_spins_with_what_they_induce_μB": {"Cr": 2.81}, "chief_couplings": [{"pair": "Cr–Cr", "distance_Å": 2.74, "neighbours": 2, "spins": "opposed", "J_meV": -1.8}, {"pair": "Cr–Cr", "distance_Å": 2.86, "neighbours": 4, "spins": "opposed", "J_meV": -46.4}, {"pair": "Cr–Cr", "distance_Å": 2.9, "neighbours": 4, "spins": "parallel", "J_meV": -1.5}, {"pair": "Cr–Cr", "distance_Å": 3.07, "neighbours": 2, "spins": "opposed", "J_meV": -59.5}, {"pair": "Cr–Cr", "distance_Å": 3.95, "neighbours": 1, "spins": "opposed", "J_meV": 57.5}, {"pair": "Cr–Cr", "distance_Å": 4.04, "neighbours": 2, "spins": "parallel", "J_meV": -9.9}, {"pair": "Cr–Cr", "distance_Å": 4.04, "neighbours": 2, "spins": "parallel", "J_meV": 1.3}, {"pair": "Cr–Cr", "distance_Å": 4.41, "neighbours": 1, "spins": "opposed", "J_meV": -22.1}, {"pair": "Cr–Cr", "distance_Å": 4.97, "neighbours": 8, "spins": "parallel", "J_meV": -7.7}, {"pair": "Cr–Cr", "distance_Å": 5.71, "neighbours": 4, "spins": "parallel", "J_meV": 14.4}]}, "ground_state": {"method": "r²SCAN", "program": "dft", "energy_above_hull_meV_per_atom": 153, "magnetic_order": "antiferromagnetic", "kind_of_order_is_decided_in_this_method": null}, "notes_on_the_results": {"notes": ["In this calculation it is a metal.", "All of one atom's couplings add up to: Cr +196 meV. In such a sum each counts as positive where it favours this order. The model fades them out between 12 and 24 Å, and each sum is of the faded ones, though the chief couplings are given whole. In the model, parallel spins lie 252 meV per spin above this order, with the structure held.", "Cooled in UppASD, the model ends in a spiral or canted state, 76 meV per spin below this order. That gain is 43.7% of the cooled state's energy. In that state the Cr–Cr pairs at 3.07 Å that are opposed in this order have a mean cosine of −0.43, and the Cr–Cr pairs at 4.97 Å that are parallel in this order have a mean cosine of −0.38.", "In a classical Monte Carlo (UppASD) the cooled state orders at 989 K, against 1330 K in mean field. Since that state isn't the collinear order that was calculated, neither of its temperatures is given as a value. Couplings from small turns may not hold so far from the calculated order, so they suggest only that turning some spins would lower it.", "The response is on a k-mesh of 1,728 points, with a smearing of 0.1 eV.", "A metal's distant couplings converge slowly. In our test on 142 metals of up to 16 atoms, by the force theorem, a k-mesh 1.5 times as fine, with the couplings faded out by 36 Å, changed the mean-field temperature by a median 1%. It changed those stiffnesses and magnon speeds that we would give as values by a median 3%, and one in ten by over 14%, and it reversed the order's stability against small turns in 9 of the metals.", "The remaining notes are on the crystal's structure and ground state.", "Whether the kind of order is decided isn't given, since it didn't pass our checks.", "Another structure of this formula, one built by analogy with a form of Mn₂N, in space group Pbcn, lies 26 meV per atom below the crystal.", "Another structure of this formula, a measured one (COD 4311894) in space group P-31m, lies 15 meV per atom below the crystal."]}, "run_times": {"this_property": ["r²SCAN single point (6 atoms, 200 k-points, spin-polarised, light settings): 7 s on 4 vCPUs (Intel Xeon).", "r²SCAN single point with exchange couplings (6 atoms, 12×12×12 k-mesh, spin-polarised): 20 min on 16 vCPUs (Intel Xeon).", "UppASD, classical Heisenberg Monte Carlo temperature scan with the model's ground state (4 spins and 6,852 couplings per cell, supercells of some thousands of spins): 16 min on 4 vCPUs (AMD EPYC).", "Together these used 6.3 vCPU-hours."]}}